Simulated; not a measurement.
{"formula": "CrOCl", "space_group": "Pmmn", "property": "relaxed structure and ground state", "method": {"name": "r²SCAN0", "program": "dft", "in_general": "The crystal is relaxed with density functional theory in a plane-wave PAW code, using r²SCAN0, a hybrid of r²SCAN with a quarter of exact exchange, with spin. DFT starts from a learned potential's guess (PET-MAD or PET-OMat) where that lies near the starting structure, and from the starting structure too where the guess goes far. A few collinear magnetic orders are tried wherever a moment survives, and the relaxation keeps the starting symmetry unless such an order lowers it. All this is at 0 K, for perfectly ordered crystals, without zero-point energy, spin–orbit coupling, a Hubbard U or long-range dispersion forces. Here r²SCAN relaxes each crystal first and searches its magnetic orders. r²SCAN0 then relaxes it again on a coarser k-mesh, and its energy is corrected to the usual mesh by the change that r²SCAN shows between the two. In HSE06, where we tested it, that leaves an error of about 2 meV per atom in an insulator, and up to 20 in a metal. Where both functionals give a crystal no moments and a gap of over 0.15 eV, and r²SCAN shows that the coarser mesh displaces its structure, that is corrected in the same way."}, "values": {"volume_Å3_per_atom": 16.41, "density_g_per_cm3": 3.49, "formation_energy_eV_per_atom": -2.162, "band_gap_eV": 4.83, "least_direct_gap_eV": 5.06, "magnetic_order": "ferromagnetic", "net_spin_moment_μB_per_formula_unit": 3.0, "largest_atomic_spin_moment_μB": 2.48}, "structure": {"origin_choice": 2, "cell": {"a": 3.183, "b": 3.847, "c": 8.038}, "sites": [["Cr", "2a", 0.25, 0.25, 0.1033], ["O", "2b", 0.25, 0.75, 0.0509], ["Cl", "2b", 0.25, 0.75, 0.6864]], "relaxed_in": "r²SCAN0", "starting_structure": "a calculated one from the Materials Project", "before_relaxation": {"space_group": "Pmmn", "origin_choice": 2, "cell": {"a": 3.19, "b": 3.867, "c": 7.952}, "sites": [["Cr", "2a", 0.25, 0.25, 0.106], ["O", "2b", 0.25, 0.75, 0.0522], ["Cl", "2b", 0.25, 0.75, 0.6814]]}}, "notes_on_the_results": {"notes": ["Relaxed CrOCl: space group Pmmn, 6 atoms in the primitive cell, 16.41 Å³ per atom, 3.49 g/cm³", "Neighbours: Cr has 4 O (2 at 1.97 and 2 at 2.02 Å) and 2 Cl at 2.32 Å [CrO₄Cl₂ octahedron, angles 82 to 104°]. O has 4 Cr (2 at 1.97 and 2 at 2.02 Å). Cl has 2 Cr at 2.32 Å (87° apart). The shortest Cr–Cr distance is 3.00 Å.", "The strongest bonds, judged by their lengths, form layers, and the shortest contact between those is Cl–Cl at 3.90 Å.", "Formation energy: −2.162 eV per atom, from antiferromagnetic bcc Cr (space group Im-3m), O₂ molecules and Cl₂ molecules.", "Magnetism: undecided, since r²SCAN0 can't rank its best parallel and opposed orders. The results here are for the one that is ferromagnetic, with a net moment of 3.00 μB per formula unit (μ₀M = 0.710 T). The pairs that O bridges at over 140° are Cr–O–Cr at 3.85 Å (155°). The moments within atomic spheres, whose radii are about 0.4 of each atom's shortest bond and so grow with it, are Cr 2.48 μB. r²SCAN searched the magnetic orders from ten collinear starts, and its best with opposed spins was then relaxed in r²SCAN0 too. In r²SCAN0 that lies within 0.1 meV per Cr of parallel spins, which is too little to rank them. In r²SCAN itself, the best order with opposed spins lies within 0.1 meV per Cr of parallel spins.", "r²SCAN had relaxed the crystal to 16.48 Å³ per atom.", "Band gap (r²SCAN0): 4.83 eV, indirect, from the zone-boundary point k = (0, 0, 0.5) to a point near k = (0.3, 0, 0.45). Both edges belong to the majority spin. The least direct gap within one spin is 5.06 eV, at the zone-boundary point k = (0, 0, 0.5). On this structure r²SCAN's gap is 1.61 eV, and its least direct gap within one spin is 1.77 eV. Here k is in the reciprocal axes of the conventional cell."]}, "run_times": {"this_calculation": ["r²SCAN single point, 16 runs: from 3 s (6 atoms, 60 k-points, light settings) to 11 s (12 atoms, 200 k-points, spin-polarised) on 4 vCPUs (AMD EPYC), summing to 92 s.", "r²SCAN relaxation (6 atoms, 80 k-points, spin-polarised, 8 steps): 10 s on 4 vCPUs (AMD EPYC).", "r²SCAN relaxation, 5 runs (spin-polarised): from 4 s (6 atoms, 448 k-points, 2 steps) to 11 s (24 atoms, 24 k-points, 7 steps) on 16 vCPUs (AMD EPYC), summing to 38 s.", "r²SCAN0 single point, 2 runs (spin-polarised): 16 s (6 atoms, 72 k-points) and 25 s (12 atoms, 36 k-points) on 16 vCPUs (AMD EPYC).", "PBEsol+U single point, 2 runs (spin-polarised): 4 s (6 atoms, 30 k-points) and 5 s (12 atoms, 18 k-points) on 4 vCPUs (AMD EPYC).", "r²SCAN0 single point, 2 runs (spin-polarised): 30 s (6 atoms, 72 k-points) and 71 s (12 atoms, 36 k-points) on 16 vCPUs (AMD EPYC).", "r²SCAN0 relaxation, 2 runs (spin-polarised, 6 steps): 33 s (6 atoms, 72 k-points) and 65 s (12 atoms, 36 k-points) on 16 vCPUs (AMD EPYC).", "r²SCAN single point with band energies (6 atoms, 378 k-points, bands at 134 k-points, spin-polarised): 5 s on 16 vCPUs (AMD EPYC).", "r²SCAN single point with band energies, 2 runs (6 atoms, 378 k-points, spin-polarised): 9 s (bands at 24 k-points) and 9 s (bands at 11 k-points) on 4 vCPUs (AMD EPYC).", "r²SCAN0 single point with band energies (6 atoms, 108 k-points, bands at 4 k-points, spin-polarised): 39 s on 16 vCPUs (Intel Xeon).", "Together these used 94 vCPU-minutes."]}}